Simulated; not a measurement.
{"formula": "InGaN2", "space_group": "Pmc2_1", "property": "point defect", "of": {"defect": "Mg on Ga's site"}, "method": {"name": "HSE06 supercell at one k-point, with the atoms held where r²SCAN left them after a search in PBEsol, and corrected for its size", "program": "VASP 6.6.1, with our DFT code for the band gap and the permittivities, and pydefect 0.10.1 for the correction", "known_error": "Only two deep acceptors' levels were checked, which were 0.06 and 0.13 eV deeper than measured."}, "notes": ["Charges from +1 to −1 were calculated, in a supercell of 64 atoms whose images lie 10.4 Å apart. There, at one mean-value k-point, away from Γ, VASP relaxed eight defect structures with PBEsol, and then, with r²SCAN, the best at each charge that the defect held. A relaxation stops, often at its first step in the second functional, once it is predicted to gain under 4 meV more in the first or 8 meV in the second, and that gain is counted. One that runs out of steps may have up to 50 meV left. The size correction (after Kumagai and Oba) uses a static permittivity of 11.2 to 12.4 by axis.", "Only the nearest neighbours are listed, so longer bonds may be left out.", "A shallow level's depth isn't the hybrid's own, since the model takes its mass and permittivity from the study in r²SCAN."], "caution": "Some of these results are doubtful; see the notes after them.", "structure": {"cell": {"a": 3.344, "b": 5.855, "c": 5.452}, "sites": [["In", "2a", 0, 0.1736, 0], ["Ga", "2b", 0.5, 0.3394, 0.499], ["N", "2a", 0, 0.1838, 0.6014], ["N", "2b", 0.5, 0.3573, 0.1423]], "relaxed_in": "r²SCAN", "starting_structure": "an ordered model of a disordered alloy, made by putting other elements into a structure from the Materials Project or the Crystallography Open Database and relaxing it with the learned potential PET-OMat"}, "values": {"host_band_gap_eV": 1.59, "stable_charges": [0, -1], "transition_levels": [{"charges": "0/-1", "above_valence_band_eV": 0.05, "below_conduction_band_eV": 1.54, "kind": "shallow acceptor"}]}, "ground_state": {"method": "r²SCAN", "program": "our DFT code", "energy_above_hull_meV_per_atom": 33, "magnetic_order": "none"}, "notes_on_the_results": {"notes": ["VASP then ran HSE06 on two of the defect's structures and on the perfect cell, with the atoms held. Those are the states that were stable in r²SCAN or might become so, and the hybrid hasn't tested any other charge. The valence-band top is the perfect cell's highest level, moved by r²SCAN's step from its k-point to the true top, and the gap of 1.6 eV is HSE06's by our DFT code.", "As the Fermi level rises through the gap, the defect's charge goes from 0 to −1. (0/−1) is shallow: no deeper state of its hole was found, and a hydrogen-like model with a calculated band mass of 0.51 free-electron masses binds it by roughly 0.05 eV. No positive state was found to be stable in the gap.", "Counting from the valence-band top, the study from r²SCAN's energies, in the same gap, has (0/−1) shallow, about 0.05 eV from the valence-band top by a hydrogen-like model.", "At a charge of −1, it has 4 N at 2.03 to 2.08 Å, where Ga had 4 N at 1.94 to 1.98 Å.", "In HSE06 some of the charge is in a band at a charge of 0, so that state is left out.", "These further numbers aren't settled. A state at a charge of 0 isn't counted, since some of the charge is in a band. If it is counted, then by HSE06's own states, at 0 and −1, (0/−1) lies 0.23 eV above the valence-band top. The energy of so spread a hole depends on the cell. At its one k-point, the perfect crystal's highest filled level lies 0.10 eV below the valence-band top, and the hole gains up to 0.15 eV by exchange with itself.", "The remaining notes are on the crystal's structure and ground state.", "At its size, the gap in r²SCAN is typically 20 to 40% too narrow, by our tests, and can be under half the real one."]}, "run_times": {"this_property": ["Our DFT code, r²SCAN single point (8 atoms, 90 k-points): 5 s on 4 vCPUs (AMD EPYC).", "Our DFT code, HSE06 single point (8 atoms, 160 k-points): 19 s on 16 vCPUs (AMD EPYC).", "Our DFT code, r²SCAN single point with band energies (8 atoms, 250 k-points, bands at 4 k-points): 8 s on 4 vCPUs (AMD EPYC).", "Our DFT code, r²SCAN DFPT Γ-point phonons, permittivity and Born charges with their ground state (8 atoms, 224 k-points, further k-points of its own for the field's response): 33 s on 16 vCPUs (AMD EPYC).", "pydefect, finite-size charge corrections, 10 runs: 2 to 3 s each on 4 vCPUs (AMD EPYC), summing to 25 s.", "Its runs, timed or not, include those on the perfect crystal, and the semilocal search for the defect's structures."]}}